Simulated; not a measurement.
{"subject": "Segregation of Mo in place of Ir to the Σ3 (111)[1-10] symmetric tilt boundary of IrAl (CsCl type)", "series": ["Guests in place of Ir at the Σ3 (111)[1-10] symmetric tilt boundary of IrAl (CsCl type), in which the guest changes", "Mo in place of Ir at the grain boundaries of IrAl (CsCl type), in which the boundary changes"], "method": "Plane-wave PAW r²SCAN, at a cutoff of 570 eV, with no spin–orbit coupling, zero-point energy or entropy. The periodic cell has 128 sites and one guest for every 0.62 nm² of the boundary, 8.5 Å from its images. Its size is fixed, and its second boundary, whose atoms are held, is 14.5 Å away. The learned potential PET-MAD proposed forms at the boundary from 24 starts. r²SCAN relaxed 2 of those forms, mostly the likeliest to be lowest. The perfect crystal, in a cell of 128 sites, was searched likewise. Throughout, the perfect crystal included, the guest replaces one Ir atom. It may prefer another sort of site, which isn't compared here. A guest beside a vacancy wasn't tried, and a large one may lie lower there. Relaxations ran to 0.015 eV/Å, looser than the program's default, on 6 k-points with a Gaussian smearing of 0.25 eV. Each energy is a single point on 32 k-points, at a smearing of 0.15 eV, with a search for lower electronic states, extrapolated to no smearing. In those the program solves a few k-points and interpolates to the rest, which isn't its default, and the search's trials take a coarser mesh. The other cells' meshes are about as dense. The other methods are such single points on r²SCAN's lowest structures, scaled to their own volume of IrAl: PBEsol (330 eV, lengths × 0.9984) and RPBE (330 eV, lengths × 1.0128). Neighbours are an element's atoms up to 1.25 times as far as its nearest. A segregation energy is a form's energy less that of the guest's lowest form in the perfect crystal, so a negative one means that the boundary binds it. The perfect crystal's lowest form was also relaxed in r²SCAN in a cell of 432 sites. That changes its lowest energy by -0.12 eV in r²SCAN, and the segregation energies count from there. PBEsol and RPBE take r²SCAN's change. Whether the guest would dissolve or precipitate isn't tested.", "known_errors": "In our tests on 6 cases in conducting compounds, twice the area moved the lowest segregation energy by 0.03 eV on average (3% of the mean size, and at most 0.05 eV), and the change in the work of separation by 0.02 eV on average (2% of the mean size, and at most 0.03 eV). Harder searches on other potentials found a form over 0.05 eV lower, in the bulk or at the boundary, in 1 of 20 random cases, and on the faces in 1 of 20. The wider cells were of NiAl, RuAl and TiN, the searches were in those, ZrN and TaN, and neither had a silicide or an antisite. Perfect IrAl is barely stable against vacancies, and in r²SCAN slightly unstable. ", "lab_check": "Too few measurements could be compared to pass or fail our segregation energies in conducting compounds. Against the only one, a loosely measured free energy in NiAl, r²SCAN bound the guest too strongly, by 438% of the measured size.", "clean_boundary": {"method": "r²SCAN", "crystal": "CsCl type", "sigma": 3, "disorientation_deg": 60.0, "energy_J_m2": 1.556, "excess_volume_A": 0.63, "work_of_separation_J_m2": 3.53, "roomiest_hole_radius_A": 2.11, "roomiest_hole_radius_in_the_bulk_A": 1.67, "repeat_in_coincidence_cells": 1, "found_by": "A search of 949 trials on interatomic potentials, ranked by the learned PET-MAD, varied the grains' slide, the boundary's number of atoms and its repeat, at the crystal's composition. r²SCAN relaxed the lowest candidates, and this is the lowest of those that ended soundly, or the simplest that ties with it."}, "doubts": ["Some of these results are doubtful; see the notes after them."], "in_the_perfect_crystal": [{"form": "in place of Ir", "r²SCAN": {"site_without_the_guest": {"neighbours": "8 Al at a mean 2.59 Å and 6 Ir at a mean 2.99 Å", "Voronoi_volume_A3": 13.4}, "guest_to_neighbours_A": {"Al": [2.56, 2.56, 2.56, 2.56, 2.56, 2.56, 2.56, 2.56], "Ir": [3.04, 3.04, 3.04, 3.05, 3.05, 3.05]}, "guest_Voronoi_volume_A3": 13.2, "largest_move_of_the_host_A": 0.05, "guest_Bader_charge_e": -1.85, "guest_Hirshfeld_moment_muB": 0.0}, "PBEsol": {"guest_Hirshfeld_moment_muB": 0.0}, "RPBE": {"guest_Hirshfeld_moment_muB": 0.0}}], "at_the_boundary": [{"form": "in place of Ir, 3.0 Å from the plane (the tightest site)", "such_places_per_nm2": 12.88, "r²SCAN": {"site_without_the_guest": {"neighbours": "8 Al at a mean 2.65 Å and 6 Ir at a mean 2.97 Å", "Voronoi_volume_A3": 13.9}, "guest_to_neighbours_A": {"Al": [2.65, 2.65, 2.65, 2.68, 2.68, 2.68, 2.72, 2.86], "Ir": [2.85, 2.86, 2.86, 3.09, 3.09, 3.09]}, "guest_Voronoi_volume_A3": 14.5, "largest_move_of_the_host_A": 0.11, "guest_Bader_charge_e": -0.28, "guest_Hirshfeld_moment_muB": 1.54, "segregation_energy_eV": 0.85}}, {"form": "in place of Ir, 1.3 Å from the plane (the roomiest site)", "such_places_per_nm2": 12.88, "r²SCAN": {"site_without_the_guest": {"neighbours": "7 Al at a mean 2.62 Å and 4 Ir at a mean 2.87 Å", "Voronoi_volume_A3": 14.3}, "guest_to_neighbours_A": {"Ir": [2.41], "Al": [2.61, 2.61, 2.62, 2.63, 2.81, 2.82, 2.82]}, "guest_Voronoi_volume_A3": 15.1, "largest_move_of_the_host_A": 0.11, "guest_Bader_charge_e": -0.93, "guest_Hirshfeld_moment_muB": 0.0, "segregation_energy_eV": 0.94}}], "lowest_form": {"segregation_energy_eV": {"r²SCAN": 0.85}, "agreement": "In r²SCAN the guest prefers the bulk."}, "cohesion": {"method": "The cell is parted at the weakest cut that was found for the clean boundary (others may be as weak) by 13 Å of vacuum, with a dipole correction, and relaxed. The change in the work of separation is the guest's energy on the faces less that in its lowest form at the boundary (Rice and Wang's measure), so a positive one strengthens it and a negative one embrittles it. This is ideal brittle parting, with no plasticity, and it matters only as far as the guest gathers there. r²SCAN relaxed 3 of the potential's forms on the faces.", "lab_check": "Too few measurements could be compared to pass or fail our changes to cohesion in conducting compounds. r²SCAN had the right sign for 0 of 2 guests that mechanical tests find to strengthen NiAl's boundaries, or for 2 of 2 with the guest left where the cut finds it. No other compound was checked.", "doubts": ["Some of these results are doubtful; see the notes after them."], "with_the_guest_in_its_lowest_form_on_or_just_under_either_face": {"form": "1.1 Å beyond the outermost plane of a face that ends in Ir, with one Ir site left empty 2.9 Å away", "r²SCAN": {"site_without_the_guest": {"neighbours": "4 Al at a mean 2.48 Å and 3 Ir at a mean 2.90 Å"}, "guest_off_that_site_A": 2.94, "guest_to_neighbours_A": {"Ir": [2.47, 2.47, 2.62], "Al": [2.78, 3.08, 3.09]}, "largest_move_of_the_host_A": 0.2, "guest_Bader_charge_e": 0.58, "guest_Hirshfeld_moment_muB": 2.02, "change_in_work_function_eV": -0.71, "segregation_energy_eV": -0.16}, "PBEsol": {"guest_Hirshfeld_moment_muB": 1.23}, "RPBE": {"guest_Hirshfeld_moment_muB": 1.64}, "change_in_work_of_separation_eV_per_guest": {"r²SCAN": -1.02}, "at_this_coverage": {"r²SCAN": {"J_m2": -0.26, "percent_of_the_clean_work": -7.5}}, "agreement": "In r²SCAN it lowers the work of separation of the boundary."}, "with_the_guest_left_where_that_cut_finds_it": "That cut misses the guest, which stays 1.0 Å under a face.", "notes_on_the_results": {"doubts": ["So its faces are metastable, and the value of a guest that disturbs them is unsure by up to about 0.3 eV."]}}, "structure": {"about": "The lowest form at the boundary, relaxed in r²SCAN, in Å, from the guest outwards. The boundary is normal to z.", "cell": [[8.467, 0.0, 0.0], [4.234, 7.333, 0.0], [0.0, 0.0, 28.918]], "atoms": "Mo 0.00 0.00 0.00; Al -2.18 -1.26 0.82; Al 2.18 -1.26 0.82; Al 0.00 2.52 0.82; Al -2.13 1.23 -1.06; Al 0.00 -2.46 -1.06; Al 2.13 1.23 -1.06; Al 0.00 0.00 -2.72; Ir 0.00 -2.46 1.44; Ir -2.13 1.23 1.44; Ir 2.13 1.23 1.44; Al 0.01 0.00 2.86; Ir -2.10 -1.21 -1.91; Ir 2.11 -1.22 -1.90; Ir 0.00 2.43 -1.90; Ir 4.23 0.00 -0.23; Ir 2.12 3.67 -0.23; Ir 2.12 1.22 -3.64; Ir -2.12 1.22 -3.64; Ir 0.00 -2.45 -3.64; Ir -2.11 1.22 4.03; Ir 0.00 -2.44 4.03; Ir 2.11 1.22 4.03; Al 4.23 2.45 0.75; Al -4.23 -2.44 -1.05; Al -2.13 -3.66 -2.75; Al -4.23 -0.01 -2.75; Al 2.14 3.66 2.78; Al 4.24 0.02 2.78; Ir -4.23 -2.44 1.47; Al 0.00 2.44 -4.48; Al 2.12 -1.22 -4.48; Al -2.12 -1.22 -4.48; Ir 4.23 2.44 -1.93; Al -2.12 -1.22 4.72; Al 0.00 2.45 4.72; Al 2.12 -1.22 4.72; Ir 0.00 0.00 -5.33; Ir 0.00 0.00 5.72; Ir -4.23 -2.44 -3.64; Ir -4.23 -2.44 4.05; Al 4.23 2.44 -4.49; Al 2.11 1.22 -6.23; Al -2.12 1.22 -6.23; Al 0.00 -2.44 -6.23; Al 4.24 2.44 4.69; Ir 2.12 3.66 -5.34; Ir 4.23 0.00 -5.34; Al -2.12 1.22 6.53; Al 2.12 1.22 6.53; Al 0.00 -2.44 6.53; Ir -4.23 0.00 5.72; Ir -2.12 3.67 5.72; Ir 2.12 3.67 5.72; Ir 6.35 3.67 -0.23; Ir 0.00 2.44 -7.05; Ir 2.11 -1.22 -7.05; Ir -2.12 -1.22 -7.05; Ir 0.00 2.44 7.41; Ir -2.12 -1.22 7.41; Ir 2.12 -1.22 7.41; Al -6.34 -3.66 -2.75; Al 6.34 3.66 2.78; Al -4.24 -2.45 -6.22; Al 0.00 0.00 -7.93; Al -4.23 -2.44 6.54; Al 0.00 0.00 8.24; Ir 4.23 2.44 -7.06; Ir 4.23 2.44 7.41; Al 2.11 3.66 -7.93; Al 4.23 0.00 -7.93; Ir 6.35 3.66 -5.34; Ir 2.11 1.22 -8.75; Ir -2.12 1.22 -8.75; Ir 0.00 -2.45 -8.75; Al 2.12 3.67 8.24; Al -2.12 3.67 8.24; Al -4.23 0.00 8.24; Ir 2.12 1.22 9.13; Ir -2.12 1.22 9.13; Ir 0.00 -2.45 9.13; Ir -4.24 -2.45 -8.74; Al 0.00 2.44 -9.75; Al 2.11 -1.22 -9.75; Al -2.12 -1.22 -9.75; Al 0.00 2.44 9.98; Al 2.12 -1.22 9.98; Al -2.12 -1.22 9.98; Ir -4.23 -2.45 9.13; Ir 0.00 0.00 -10.42; Al 6.35 3.66 -7.93; Ir 0.00 0.00 10.83; Al 4.23 2.44 -9.75; Al 4.23 2.44 9.98; Ir 2.11 3.66 -10.42; Ir 4.23 0.00 -10.42; Ir 2.12 3.66 10.83; Ir 4.23 0.00 10.83; Al 2.11 1.22 -11.71; Al -2.12 1.22 -11.71; Al 0.00 -2.45 -11.71; Al 2.12 1.22 11.72; Al -2.12 1.22 11.72; Al 0.00 -2.45 11.72; Al -4.24 -2.45 -11.71; Al -4.24 -2.45 11.72; Ir 6.35 3.66 -10.42; Ir 0.00 2.44 12.55; Ir 2.11 -1.22 12.55; Ir -2.12 -1.22 12.55; Ir 0.00 0.00 -13.00; Ir 6.35 3.66 10.83; Al 0.00 0.00 13.42; Ir 4.23 2.44 12.54; Ir 2.11 3.66 -13.00; Ir 4.23 0.00 -13.00; Al 0.00 2.44 -13.67; Al 2.11 -1.22 -13.67; Al -2.12 -1.22 -13.67; Al 2.11 3.66 13.42; Al 4.23 0.00 13.42; Ir 2.11 1.22 14.24; Ir -2.12 1.22 14.24; Ir 0.00 -2.45 14.24; Al 4.23 2.44 -13.67; Ir 6.35 3.66 -13.00; Ir -4.24 -2.45 14.24; Al 6.35 3.66 13.42"}, "notes_on_the_results": {"doubts": ["In PBEsol and RPBE, at the boundary, there's no value. Another form or spin state lies over 0.05 eV below r²SCAN's lowest there, in those methods."]}, "run_times": ["relaxations with the learned potential PET-MAD, which propose the guest's sites, 3 runs (128 atoms): 59 to 148 s each on 16 vCPUs (AMD EPYC, Intel Xeon).", "r²SCAN relaxation, 7 runs (128 atoms): 85 to 473 s each on 8 vCPUs (AMD EPYC, Intel Xeon).", "r²SCAN single point, with a search for lower electronic states, in the DFT code, 2 runs (128 atoms): 34 to 38 s each on one H200.", "r²SCAN single point, with a search for lower electronic states, in the DFT code, 3 runs (128 atoms): 295 to 661 s each on 16 vCPUs (AMD EPYC).", "PBEsol stresses of the perfect crystal, for its lattice, in the DFT code (2 atoms): 8 s on 16 vCPUs (AMD EPYC).", "PBEsol single point, with a search for lower electronic states, in the DFT code (128 atoms): 74 s on 16 vCPUs (Intel Xeon).", "PBEsol single point, with a search for lower electronic states, in the DFT code, 2 runs (128 atoms): 16 to 23 s each on one H200.", "RPBE stresses of the perfect crystal, for its lattice, in the DFT code (2 atoms): 8 s on 16 vCPUs (AMD EPYC).", "RPBE single point, with a search for lower electronic states, in the DFT code (128 atoms): 136 s on 16 vCPUs (AMD EPYC).", "RPBE single point, with a search for lower electronic states, in the DFT code, 2 runs (128 atoms): 22 to 29 s each on one H200.", "r²SCAN single point, with a search for lower electronic states, in the DFT code, in which at least one calculation stopped for want of memory (128 atoms): 813 s on 16 vCPUs (Intel Xeon).", "r²SCAN single point, with a search for lower electronic states, in the DFT code, 9 runs (128 to 432 atoms): 40 to 104 s each on one H100.", "r²SCAN relaxation (128 atoms): 328 s on 16 vCPUs (AMD EPYC).", "PBEsol single point, with a search for lower electronic states, in the DFT code, 4 runs (128 atoms): 19 to 27 s each on one H100.", "RPBE single point, with a search for lower electronic states, in the DFT code, 4 runs (128 atoms): 17 to 26 s each on one H100.", "r²SCAN relaxation, 7 runs (128 to 432 atoms): 13 to 25 s each on one H100."]}